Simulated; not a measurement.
{"material": "amorphous Zr₇₂Si₁₃Ti₁₀Al₅ oxide", "family": "amorphous high-κ oxides", "design": {"base": "Zr", "second": "Si", "second_percent": 13, "third": "Ti", "third_percent": 10, "fourth": "Al", "fourth_percent": 5, "nitrogen": 0}, "nominal_atomic_percent": {"Al": 1.68, "O": 66.39, "Si": 4.37, "Ti": 3.36, "Zr": 24.2}, "method": "The learned potential PET-MAD-S 1.6 cooled 6 melts of about 100 atoms (starting temperature 3300 to 4100 K) at 73 to 91 K/ps, with its pressure corrected to DFT's, to 45% of their starting temperature, and then to 300 K in a few ps. r²SCAN+rVV10 then relaxed each glass's atoms and volume at 0 K. Springs kept the hot anions from pairing. So fast a quench leaves more disorder than a real glass has, and the composition may really crystallise or unmix. VASP then calculated the cells in r²SCAN+rVV10 at one k-point, without spin. A cell counts as relaxed if no force is over 0.15 eV/Å. A learned potential proposes how the ions follow a strain or a field, and directions in which it slides are pinned. That can leave one cell's modulus a fifth too high. The moduli are Voigt's averages, an upper bound. Neighbours are counted within 1.32 times the cation's usual distance to its three nearest anions, and their means are over the cations. The mean bond length averages each kind of bond's median. The formation energy is from the elements' crystals and molecules, whose runs had their own cutoff and k-meshes, with no correction. The electrons' responses are plain r²SCAN's. The spectrum is of independent electrons on a finer mesh, with the empty bands raised by HSE06's shift. Tauc's line is fitted where α is 30,000 to 200,000 per cm, and no gap is given where it ends well below the cells' lowest transitions. The index is at 633 nm, from ε∞ in a finite field, with that spectrum's dispersion.", "check_against_measurements": {"summary": "Against measurements on dense films and bulk glasses of oxides and oxynitrides, this method's mean error, and its root-mean-square error in a change, were: density 1% low and 5% (45 cases); Young's modulus 18% low and 21% (29 cases); index 1% high and 3% (34 cases); dielectric constant κ 3% low and 37% (76 cases); Tauc gap 13% low and 23% (31 cases, and 1 with no value). Over amorphous materials of all sorts, they were 1% high and 2% for 50 bond lengths, and 1% high and 13% for 53 coordination numbers. No formation energy or thermal conductivity was compared.", "properties": {"density": {"bar": "met", "least_change_taken_as_resolved": "12%"}, "Young's modulus": {"bar": "missed, with an error in a change of 21% (23% among films), against a bar of 11% and 64% for predicting no change", "least_change_taken_as_resolved": "26%"}, "refractive index": {"bar": "missed, with an error in a change of 4.1% among films, against a bar of 3.5% and 19% for predicting no change", "least_change_taken_as_resolved": "7%"}, "dielectric constant κ": {"bar": "missed, with an error in a change of 37% (45% among films), against a bar of 15% and 90% for predicting no change", "least_change_taken_as_resolved": "57%"}, "Tauc gap": {"bar": "missed, with an error in a change of 23%, against a bar of 9% and 39% for predicting no change", "least_change_taken_as_resolved": "26%"}, "mean bond length": {"bar": "missed, with an error in a change of 2.7% among films, against a bar of 2% and 22% for predicting no change", "least_change_taken_as_resolved": "4%"}, "mean coordination number": {"bar": "missed, with an error in a change of 13% (15% among films), against a bar of 10% and 69% for predicting no change", "least_change_taken_as_resolved": "17%"}}}, "known_limit": "In the comparison with measurements, five of nine films with much La or Zr had a calculated κ of 1.6 to 1.8 times the measured one, though two of LaLuO₃ had a third too little. So a rise in κ that comes from adding either may not be real.", "density_g_per_cm3": {"mean": 4.895, "standard_error": 0.05, "cells": 6}, "youngs_modulus_gpa": {"mean": 125.929, "standard_error": 6.626, "cells": 6}, "refractive_index": {"mean": 2.11, "standard_error": 0.014, "cells": 4}, "static_dielectric_constant": {"mean": 20.826, "standard_error": 0.968, "cells": 4}, "tauc_gap_ev": {"mean": 4.552, "standard_error": 0.065, "cells": 4}, "mean_coordination": {"mean": 6.035, "standard_error": 0.093, "cells": 6}, "mean_bond_length_angstrom": {"mean": 2.064, "standard_error": 0.006, "cells": 6}, "formation_energy_ev_per_atom": {"mean": -3.498, "standard_error": 0.01, "cells": 6}, "reuss_lower_bound_on_youngs_modulus_gpa": 111.477, "neighbours": {"Al": {"O": {"number": 5.0, "median_distance_angstrom": 1.852}}, "O": {"Al": {"number": 0.126, "median_distance_angstrom": 1.852}, "Si": {"number": 0.264, "median_distance_angstrom": 1.634}, "Ti": {"number": 0.28, "median_distance_angstrom": 1.944}, "Zr": {"number": 2.385, "median_distance_angstrom": 2.137}}, "Si": {"O": {"number": 4.038, "median_distance_angstrom": 1.634}}, "Ti": {"O": {"number": 5.55, "median_distance_angstrom": 1.944}}, "Zr": {"O": {"number": 6.531, "median_distance_angstrom": 2.137}}}, "spectrum": {"note": "Near and below the gap it includes the defect states that so fast a quench leaves.", "photon_energy_ev": [3.6, 4.1, 4.6, 5.1, 5.6, 6.1, 6.6, 7.1, 7.6], "epsilon_2": [0.0, 0.0, 0.028, 0.316, 0.932, 1.92, 3.077, 4.217, 4.916]}, "notes_on_the_results": {"remarks": ["HSE06's highest filled and lowest empty levels at Γ, which may be a defect's, lie 4.33, 4.36, 4.31, 4.54 eV apart in the cells. It puts the six levels on each side of the gap 1.22 eV further apart, on average, than r²SCAN does.", "Tauc's line is fitted to the cells' mean r²SCAN spectrum of independent electrons, raised by that much, where α is 30,000 to 200,000 cm⁻¹. α first reaches 10,000 cm⁻¹ at 4.85 eV and 100,000 cm⁻¹ at 5.60 eV.", "The cells' own indices are 2.147, 2.085, 2.097, 2.110, and those cells' mean density is 4.896 g/cm³."]}, "run_times": ["melt and quench on the learned potential PET-MAD-S 1.6 (with VASP's single points, to correct its pressure), 6 runs (98 to 101 atoms): 7,183 to 7,820 s each on 4 vCPUs (AMD EPYC).", "r²SCAN+rVV10 relaxation in VASP, 6 runs (98 to 101 atoms): 350 to 802 s each on 16 vCPUs (AMD EPYC, Intel Xeon).", "r²SCAN response to a field in VASP, 4 runs (98 to 101 atoms): 1,787 to 2,252 s each on 16 vCPUs (AMD EPYC).", "r²SCAN+rVV10 force constants in VASP, 4 runs (98 to 101 atoms): 555 to 876 s each on 16 vCPUs (AMD EPYC, Intel Xeon).", "r²SCAN+rVV10 elastic constants in VASP, 6 runs (98 to 101 atoms): 783 to 1,191 s each on 16 vCPUs (AMD EPYC, Intel Xeon).", "HSE06 levels in VASP, 4 runs (98 to 101 atoms): 148 to 414 s each on 16 vCPUs (AMD EPYC, Intel Xeon).", "r²SCAN optical spectrum in VASP, 4 runs (98 to 101 atoms): 878 to 1,172 s each on 16 vCPUs (AMD EPYC)."]}